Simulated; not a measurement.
{"formula": "HfNi2B2", "space_group": "I4/mmm", "property": "optical response and colour of a metal", "method": {"name": "r²SCAN", "program": "dft", "known_error": "In our tests on 21 metals, its reflectance near 633 nm missed the measured one by 4 percentage points in the median, but by 19 to 28 in copper, TiN and AuAl₂, and in an earlier test by 38 in VN."}, "notes": ["The spectrum is that of independent particles, without local fields or spin–orbit coupling. The free electrons' damping isn't calculated, but taken as 0.1 eV. The transitions between bands are smeared by 0.1 eV, and their lifetimes, which would smooth peaks and dips, are left out.", "A reflectance is a flat surface's at normal incidence, and the colour is that of its mirror reflection in daylight. They and ε are means over polarisations. The film is free-standing and has that mean ε, and the sunlight is AM1.5G. The sphere is far smaller than the wavelength, and a value for a range is a mean over photon energy.", "The lowest plasmon is taken as the first energy at which ε₁ rises through zero with an ε₂ under 2, or under 5 if that zero is sharp. The strongest peak of energy loss can lie far higher. Over 8 eV ε₁ often grazes zero, so the plasmon can be many eV wide, and another zero could have counted. Its energy hasn't been tested against measurement."], "structure": {"cell": {"a": 3.406, "c": 8.703}, "sites": [["Hf", "2a", 0, 0, 0], ["Ni", "4d", 0, 0.5, 0.25], ["B", "4e", 0, 0, 0.3986]], "relaxed_in": "r²SCAN", "starting_structure": "a calculated one from the Alexandria database"}, "values": {"unscreened_plasma_energy_of_free_electrons_eV": 4.95, "least_unscreened_plasma_energy_over_polarisations_eV": 3.87, "polarisation_of_plasmon_and_onset": "along c", "lowest_plasmon_eV": 20.45, "interband_onset_eV": null, "reflectance_percent": {"450 nm": 46, "550 nm": 56, "633 nm": 62, "650 nm": 63}, "permittivity_at_633_nm": {"ε1": -6.0, "ε2": 17}, "interband_ε2": {"0.5 eV": 61, "0.75 eV": 59, "1 eV": 51, "1.25 eV": 34, "1.5 eV": 22, "2 eV": 17, "3 eV": 10, "5 eV": 7.3}, "plasmonic_quality_−ε1/ε2_at_633_nm": 0.35, "colour_CIELAB": {"L*": 80, "a*": 1, "b*": 10, "C*": 10}, "sunlight_absorbed_by_an_opaque_piece_percent": 36, "daylight_through_a_10_nm_film_percent": 29, "width_of_hyperbolic_range_eV": 0.0, "absorption_of_a_small_sphere_in_water_um2_per_um3": {"400 to 700 nm": 21, "700 to 1350 nm": 3.9}, "mean_interband_ε2_from_800_to_2500_nm": 45}, "ground_state": {"method": "r²SCAN", "program": "dft", "energy_above_hull_meV_per_atom": 32, "magnetic_order": "none"}, "notes_on_the_results": {"notes": ["The free electrons' plasma energy is 4.95 eV (3.9 across c and 6.6 along c). The plasmon is given for light polarised along c, where the crystal conducts best. That polarisation's ε₁ first rises through zero at 3.04 eV, but with an ε₂ of 8.3 that is too damped to count as a plasmon. The lowest zero that is sharp, or has little loss, is the plasmon at 20.45 eV.", "For light polarised along c, the ε₂ of the transitions between bands is already over 1 at 0.3 eV, the lowest energy that is looked at, so no onset is given. A clear window, in which it stays under 1 just above the plasmon, is looked for only where the plasmon lies under 5 eV.", "At 633 nm, depending on the polarisation, it reflects 59% across c and 68% along c, a contrast of 10 points by the unrounded values.", "The absorption of a small sphere of it in water has no strong, clear peak between 0.5 and 5 eV, but rises to 49 μm² per μm³ by 5 eV. The sphere's plasmon needs ε₁ near −3.5 and a small ε₂.", "From 3.21 eV to 3.78 eV, ε₁ is negative for one polarisation and positive for another, and that is the widest of several such stretches. But to count as hyperbolic it has to be larger in size than ε₂ in both, and no such range is 0.05 eV wide. Within that stretch it comes nearest at 3.59 eV, where ε is 0.90 + 9.4i across c and −0.78 + 8.3i along c."]}, "run_times": {"this_property": ["r²SCAN single point with independent-particle optics (5 atoms, 1,125 k-points, 68 bands, k·p interpolation between the k-points): 37 s on 4 vCPUs (AMD EPYC)."]}}